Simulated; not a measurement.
{"formula": "Ni2Pt3Ge", "space_group": "Cmmm", "property": "band gap", "method": {"name": "HSE06, without phonons or spin–orbit coupling", "program": "dft", "known_error": "In our tests HSE06 closed several narrow gaps, of up to 0.3 eV, and an optical one of 0.75 eV. A zero can also be false where the real crystal has a lower symmetry."}, "notes": ["The remaining notes are on the crystal's structure and ground state.", "r²SCAN can give a metal moments that are too large, or that the real one lacks, and can choose the wrong order."], "structure": {"cell": {"a": 3.867, "b": 11.915, "c": 7.152}, "sites": [["Ni", "2a", 0, 0, 0], ["Ni", "2d", 0, 0, 0.5], ["Ni", "4i", 0, 0.326, 0], ["Pt", "4l", 0, 0.5, 0.2306], ["Pt", "8n", 0, 0.1677, 0.255], ["Ge", "4j", 0, 0.3572, 0.5]], "relaxed_in": "r²SCAN", "starting_structure": "a calculated one from the Alexandria database"}, "values": {"band_gap_eV": 0.0}, "ground_state": {"method": "r²SCAN", "program": "dft", "energy_above_hull_meV_per_atom": 85, "band_gap_eV": 0.0, "band_gap_with_spin_orbit_eV": 0.0, "magnetic_order": "antiferromagnetic"}, "run_times": {"this_property": ["HSE06 single point with band energies (24 atoms, 54 k-points, bands at 13 k-points, spin-polarised): 5.9 min on 32 vCPUs (Intel Xeon).", "HSE06 single point (24 atoms, 54 k-points, spin-polarised): 55 min on 16 vCPUs (Intel Xeon).", "Together these used 18 vCPU-hours."]}}